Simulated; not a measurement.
{"formula": "La4Ga", "space_group": "P-42_1c", "property": "plasma frequency and Fermi velocity", "method": {"name": "r²SCAN", "program": "The DFT code and BoltzTraP2 26.3.1", "known_error": "In our tests on 28 metals, its plasma frequencies missed the measured ones by 13% in the median and were mostly too high, most of all in the magnets Fe and FeSn, at 1.7 and 2.6 times the measured."}, "notes": ["BoltzTraP2 interpolated the bands from 651 irreducible k-points. The sums over the Fermi surface are at 300 K, without spin–orbit coupling. The plasma frequency is Drude's, unscreened. All electrons are taken to have one mean free path λ, which isn't calculated. Correlations that make electrons heavier are left out.", "These are the figures of the magnetic order that is given, and can change much with that order."], "caution": "The crystal's structure or ground state is in some doubt; see the notes after the results.", "structure": {"cell": {"a": 6.728, "c": 7.424}, "sites": [["La", "8e", 0.1276, 0.2689, 0.3468], ["Ga", "2a", 0, 0, 0]], "relaxed_in": "r²SCAN", "starting_structure": "a calculated one from the Alexandria database"}, "values": {"plasma_frequency_eV": 1.76, "rms_fermi_velocity_1e5_m_per_s": 1.97, "resistivity_times_mean_free_path_1e-16_ohm_m2": 33.7, "lowest_plasma_frequency_eV": 1.71, "highest_plasma_frequency_eV": 1.86, "resistivity_times_mean_free_path_along_best_axis_1e-16_ohm_m2": 30.6, "resistivity_times_mean_free_path_along_worst_axis_1e-16_ohm_m2": 35.5}, "ground_state": {"method": "r²SCAN", "program": "dft", "energy_above_hull_meV_per_atom": 59, "magnetic_order": "antiferromagnetic"}, "notes_on_the_results": {"notes": ["The plasma frequency is 1.71 eV in the ab plane and 1.86 along c, with a root mean square of 1.76. On their own k-mesh, these sums have 1.03 states per eV and atom at the Fermi level.", "The resistivity times λ is 35.5 × 10⁻¹⁶ Ω m² in the ab plane and 30.6 along c, with a harmonic mean of 33.7.", "The remaining notes are on the crystal's structure and ground state.", "Only some starts reach its moments, and DFT often gives such a metal moments that the real one lacks, so this one's may not be real."]}, "run_times": {"this_property": ["r²SCAN single point with band energies, 7 runs (10 atoms, 256 k-points, spin-polarised): from 60 s (bands at 42 k-points) to 2.5 min (bands at 651 k-points) on 16 vCPUs, summing to 12 min.", "BoltzTraP2, band interpolation and Boltzmann transport, 4 runs (10 atoms, 16 bands): from 4 s (42 irreducible k-points) to 6 s (651 irreducible k-points) on 4 vCPUs (AMD EPYC), summing to 18 s.", "Together these used 3.3 vCPU-hours."]}}